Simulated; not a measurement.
{"material": "Zn(0001) on HfSiO₄(100) (zircon structure)", "family": "metal films on oxides and halides", "design": {"metal": "Zn(0001)", "substrate": "HfSiO4(100)"}, "interface": "Zn(0001) on HfSiO₄(100) (zircon structure)", "metal_structure": "hcp", "model": "A clean film on a clean face, at 0 K. It is strained to a common cell with at least six of its atoms to a layer, and never to a smaller one or a multiple of that, even where the two lattices match, so it usually meets the face at many different sites. The work of adhesion is the work to part them, or twice the metal's surface energy if that is less. The contact angle follows from it by the Young–Dupré equation.", "method": "r²SCAN+rVV10 with PAW at 450 eV, in the DFT code. The learned potential PET-MAD searched for the face's reconstruction and the film's placing, and DFT relaxed the lowest that it found, with the ceramic's lower half held and the film's outer layers rigid. There is no dipole correction. Each material's crystal and surface energy, and an insulator's band edges, were calculated once beforehand, and aren't among this design's timed runs.", "check_against_measurements": {"summary": "The work of adhesion was compared with published wetting, mostly read at second hand (Harding 1970, Ogino 1973, Li 1992, Gladkikh 2015, and others). Nearly all is of liquid drops, whose works were divided by 0.78, the median ratio of the liquids' measured tensions to the calculated surface energies. On 46 pairs, changes were 0.73 J/m² off, against 0.84 for predicting none, but changes of substrate alone were no better than predicting none, and Fe, Co and Ni on silica came out about 1 J/m² too low. So the least change is supported only for a change of metal. A single contact angle, fitted to all pairs, does better, at 0.60. Pairs that reacted in the laboratory were left out, though some are allowed here, such as Ti on MgO. The angle was not scored, and the height and the barrier are unchecked. Three pairs that were found later, on Y₂O₃ and BaTiO₃, were missed by 0.4 to 0.6 J/m², and leave those figures nearly as they are. Only 16 of the listed crystals were compared, so the rest are unchecked, as are films of Sb, Bi and compounds.", "properties": {"work of adhesion": {"bar": "missed, with an error in a change of 0.73 J/m² where at most 0.45 was allowed, and 73% of signs right where 80% were needed", "least_change_taken_as_resolved": "0.8 J/m²"}}, "failed": {"a work of adhesion's change between two substrates": "an error in a change of 0.68 J/m², against a bar of 0.45 and 0.60 for predicting no change"}}, "known_limit": "The work to part is the strained film's, while the metal's surface energy is the unstrained one. The contact angle, the cap on the work of adhesion and any interface energy therefore mix the two, and may be biased where the strain changes the film's area by over 5%, as it does in this cell. The size of that bias wasn't calculated.", "work_of_adhesion_J_per_m2": 0.53, "work_to_part_J_per_m2": 0.53, "work_to_part_before_sides_relax_J_per_m2": 0.68, "work_to_part_by_PET_MAD_J_per_m2": 0.39, "given_back_as_sides_relax_J_per_m2": {"film": 0.08, "ceramic": 0.07}, "contact_angle_degrees": 95, "metal_surface_energy_J_per_m2": 0.58, "ceramic_surface_energy_mean_of_both_faces_J_per_m2": 1.37, "first_layer_above_highest_ceramic_atom_angstrom": 2.45, "first_layer_to_nearest_ceramic_atom": {"Zn–O": {"least_angstrom": 2.15, "mean_angstrom": 3.07, "film_atoms": 14, "film_atoms_near_the_least": 4, "near_means_within_angstrom": 0.35}, "Zn–Hf": {"least_angstrom": 3.69, "mean_angstrom": 4.06, "film_atoms": 14, "film_atoms_near_the_least": 8, "near_means_within_angstrom": 0.35}, "Zn–Si": {"least_angstrom": 3.31, "mean_angstrom": 3.98, "film_atoms": 14, "film_atoms_near_the_least": 3, "near_means_within_angstrom": 0.35}}, "in_the_top_angstrom_of_a_cell_of_the_bare_face": "2 O", "area_angstrom2": 78.3, "film_principal_strains": [-0.0055, -0.0518], "angle_as_laid_between_film_shortest_in_plane_bond_and_face_shortest_repeat_degrees": 10.4, "k_mesh": [4, 2, 1], "electron_barrier_with_HSE06_edges_eV": 1.94, "ceramic_HSE06_gap_on_its_mesh_eV": 7.3, "barrier_range_over_the_middle_atoms_eV": 0.4, "barrier_definition": "The bulk's HSE06 conduction edge, lined up on the electrostatic potential at the slab's middle atoms, less the slab's r²SCAN+rVV10 Fermi level. The range is the span of those atoms' line-ups. That span is between single sites of a thin, relaxed slab, and isn't the mean's error. In 173 test designs the innermost atoms alone moved the mean by at most about 0.25 eV.", "bulk_HSE06_and_r2SCAN_edges_seconds_on_16_CPUs": 36, "structure_relaxed_by_PET_MAD": {"cell_angstrom": [[0.0, 6.567, 0.0], [-11.928, 0.0, 0.0], [0.0, 0.0, 30.137]], "elements": ["O", "O", "O", "O", "Hf", "Hf", "Si", "Si", "O", "O", "O", "O", "Hf", "Hf", "Si", "Si", "O", "O", "O", "O", "O", "O", "O", "O", "O", "O", "O", "O", "Hf", "Hf", "Si", "Si", "O", "O", "O", "O", "Hf", "Hf", "Si", "Si", "O", "O", "O", "O", "O", "O", "O", "O", "O", "O", "O", "O", "Hf", "Hf", "O", "O", "Si", "Si", "O", "O", "Hf", "Hf", "Si", "Si", "O", "O", "O", "O", "O", "O", "O", "O", "Zn", "Zn", "Zn", "Zn", "Zn", "Zn", "Zn", "Zn", "Zn", "Zn", "Zn", "Zn", "Zn", "Zn", "Zn", "Zn", "Zn", "Zn", "Zn", "Zn", "Zn", "Zn", "Zn", "Zn", "Zn", "Zn", "Zn", "Zn", "Zn", "Zn", "Zn", "Zn", "Zn", "Zn", "Zn", "Zn", "Zn", "Zn", "Zn", "Zn", "Zn", "Zn", "Zn", "Zn", "Zn", "Zn", "Zn", "Zn", "Zn", "Zn", "Zn", "Zn", "Zn", "Zn", "Zn", "Zn"], "positions_angstrom": [[-3.484, 1.641, 5.5], [-9.448, 1.641, 5.5], [-2.481, 4.925, 5.5], [-8.445, 4.925, 5.5], [-0.808, 4.925, 6.723], [-6.773, 4.925, 6.723], [-2.275, 1.642, 6.557], [-8.239, 1.642, 6.557], [-1.126, 2.825, 6.553], [-7.09, 2.825, 6.553], [-1.126, 0.458, 6.553], [-7.09, 0.458, 6.553], [-5.156, 1.642, 6.723], [-11.121, 1.642, 6.723], [-3.69, 4.925, 6.557], [-9.654, 4.925, 6.557], [-4.838, 6.108, 6.553], [-10.803, 6.108, 6.553], [-4.839, 3.742, 6.553], [-10.803, 3.742, 6.553], [-3.259, 1.642, 7.901], [-9.224, 1.642, 7.901], [-2.705, 4.925, 7.901], [-8.669, 4.925, 7.901], [-0.346, 4.925, 8.747], [-6.311, 4.925, 8.747], [-5.618, 1.642, 8.747], [-11.582, 1.642, 8.747], [-3.728, 1.642, 9.956], [-9.692, 1.642, 9.956], [-5.218, 4.925, 9.956], [-11.183, 4.925, 9.956], [-4.144, 6.139, 9.956], [-10.108, 6.139, 9.956], [-4.144, 3.711, 9.956], [-10.108, 3.711, 9.956], [-2.236, 4.925, 9.956], [-8.201, 4.925, 9.956], [-0.745, 1.642, 9.956], [-6.71, 1.642, 9.956], [-1.82, 2.856, 9.956], [-7.784, 2.856, 9.956], [-1.82, 0.427, 9.956], [-7.784, 0.427, 9.956], [-0.316, 4.924, 11.206], [-6.293, 4.924, 11.193], [-5.634, 1.646, 11.193], [-11.611, 1.646, 11.206], [-3.269, 1.648, 12.077], [-9.253, 1.649, 12.066], [-2.674, 4.916, 12.068], [-8.659, 4.918, 12.077], [-0.776, 4.917, 13.198], [-6.743, 4.93, 13.19], [-1.133, 2.819, 13.412], [-7.1, 2.848, 13.37], [-2.27, 1.622, 13.384], [-8.222, 1.654, 13.344], [-1.128, 0.438, 13.396], [-7.089, 0.465, 13.34], [-5.185, 1.633, 13.189], [-11.147, 1.649, 13.194], [-3.702, 4.907, 13.348], [-9.653, 4.942, 13.39], [-4.832, 6.1, 13.348], [-10.794, 6.128, 13.402], [-4.827, 3.716, 13.375], [-10.792, 3.746, 13.417], [-3.454, 1.569, 14.487], [-9.378, 1.665, 14.474], [-2.541, 4.9, 14.476], [-8.464, 4.998, 14.486], [-6.426, 7.724, 17.051], [-5.458, 5.427, 17.018], [-4.648, 9.648, 17.357], [-8.987, 8.191, 16.56], [-8.154, 5.754, 16.579], [-7.233, 10.088, 17.355], [-11.495, 8.622, 17.361], [-10.588, 6.298, 17.355], [-9.762, 10.472, 17.45], [-14.062, 9.156, 17.453], [-13.259, 6.758, 17.329], [-12.338, 4.429, 17.344], [-15.698, 7.38, 16.524], [-14.852, 4.902, 16.575], [-7.559, 8.486, 19.633], [-6.726, 6.156, 19.308], [-5.859, 10.397, 19.78], [-10.091, 8.973, 19.791], [-9.218, 6.638, 19.902], [-8.374, 4.293, 19.865], [-12.677, 9.472, 19.824], [-11.809, 7.119, 19.749], [-10.943, 4.777, 19.787], [-15.252, 9.923, 19.865], [-14.401, 7.57, 19.786], [-13.552, 5.243, 19.719], [-5.015, 8.016, 19.606], [-16.105, 5.703, 19.834], [-6.416, 7.606, 22.267], [-5.564, 5.261, 22.267], [-4.712, 9.482, 22.267], [-8.972, 8.075, 22.267], [-8.12, 5.73, 22.267], [-7.268, 9.952, 22.267], [-11.528, 8.544, 22.267], [-10.676, 6.199, 22.267], [-9.824, 10.421, 22.267], [-14.084, 9.014, 22.267], [-13.232, 6.668, 22.267], [-12.38, 4.323, 22.267], [-15.788, 7.137, 22.267], [-14.936, 4.792, 22.267], [-7.552, 8.544, 24.638], [-6.7, 6.199, 24.638], [-5.848, 10.421, 24.638], [-10.108, 9.014, 24.638], [-9.256, 6.668, 24.638], [-8.404, 4.323, 24.638], [-12.664, 9.482, 24.638], [-11.812, 7.137, 24.638], [-10.96, 4.792, 24.638], [-15.22, 9.952, 24.638], [-14.368, 7.606, 24.638], [-13.516, 5.261, 24.638], [-4.996, 8.075, 24.638], [-16.072, 5.73, 24.638]]}, "structure_relaxed_by_DFT": {"cell_angstrom": [[0.0, 6.567, 0.0], [-11.928, 0.0, 0.0], [0.0, 0.0, 30.137]], "elements": ["O", "O", "O", "O", "Hf", "Hf", "Si", "Si", "O", "O", "O", "O", "Hf", "Hf", "Si", "Si", "O", "O", "O", "O", "O", "O", "O", "O", "O", "O", "O", "O", "Hf", "Hf", "Si", "Si", "O", "O", "O", "O", "Hf", "Hf", "Si", "Si", "O", "O", "O", "O", "O", "O", "O", "O", "O", "O", "O", "O", "Hf", "Hf", "O", "O", "Si", "Si", "O", "O", "Hf", "Hf", "Si", "Si", "O", "O", "O", "O", "O", "O", "O", "O", "Zn", "Zn", "Zn", "Zn", "Zn", "Zn", "Zn", "Zn", "Zn", "Zn", "Zn", "Zn", "Zn", "Zn", "Zn", "Zn", "Zn", "Zn", "Zn", "Zn", "Zn", "Zn", "Zn", "Zn", "Zn", "Zn", "Zn", "Zn", "Zn", "Zn", "Zn", "Zn", "Zn", "Zn", "Zn", "Zn", "Zn", "Zn", "Zn", "Zn", "Zn", "Zn", "Zn", "Zn", "Zn", "Zn", "Zn", "Zn", "Zn", "Zn", "Zn", "Zn", "Zn", "Zn", "Zn", "Zn"], "positions_angstrom": [[-3.484, 1.641, 5.5], [-9.448, 1.641, 5.5], [-2.481, 4.925, 5.5], [-8.445, 4.925, 5.5], [-0.808, 4.925, 6.723], [-6.773, 4.925, 6.723], [-2.275, 1.642, 6.557], [-8.239, 1.642, 6.557], [-1.126, 2.825, 6.553], [-7.09, 2.825, 6.553], [-1.126, 0.458, 6.553], [-7.09, 0.458, 6.553], [-5.156, 1.642, 6.723], [-11.121, 1.642, 6.723], [-3.69, 4.925, 6.557], [-9.654, 4.925, 6.557], [-4.838, 6.108, 6.553], [-10.803, 6.108, 6.553], [-4.839, 3.742, 6.553], [-10.803, 3.742, 6.553], [-3.259, 1.642, 7.901], [-9.224, 1.642, 7.901], [-2.705, 4.925, 7.901], [-8.669, 4.925, 7.901], [-0.346, 4.925, 8.747], [-6.311, 4.925, 8.747], [-5.618, 1.642, 8.747], [-11.582, 1.642, 8.747], [-3.728, 1.642, 9.956], [-9.692, 1.642, 9.956], [-5.218, 4.925, 9.956], [-11.183, 4.925, 9.956], [-4.144, 6.139, 9.956], [-10.108, 6.139, 9.956], [-4.144, 3.711, 9.956], [-10.108, 3.711, 9.956], [-2.236, 4.925, 9.956], [-8.201, 4.925, 9.956], [-0.745, 1.642, 9.956], [-6.71, 1.642, 9.956], [-1.82, 2.856, 9.956], [-7.784, 2.856, 9.956], [-1.82, 0.427, 9.956], [-7.784, 0.427, 9.956], [-0.334, 4.921, 11.177], [-6.308, 4.922, 11.166], [-5.62, 1.644, 11.166], [-11.593, 1.643, 11.176], [-3.268, 1.647, 12.006], [-9.249, 1.648, 12.003], [-2.678, 4.917, 12.002], [-8.659, 4.914, 12.01], [-0.776, 4.916, 13.218], [-6.741, 4.929, 13.208], [-1.137, 2.821, 13.332], [-7.101, 2.846, 13.306], [-2.266, 1.623, 13.319], [-8.215, 1.649, 13.283], [-1.135, 0.435, 13.32], [-7.092, 0.457, 13.272], [-5.184, 1.632, 13.21], [-11.154, 1.642, 13.218], [-3.715, 4.91, 13.278], [-9.666, 4.937, 13.317], [-4.836, 6.103, 13.269], [-10.797, 6.123, 13.316], [-4.83, 3.716, 13.296], [-10.79, 3.737, 13.332], [-3.457, 1.577, 14.401], [-9.38, 1.646, 14.394], [-2.553, 4.9, 14.392], [-8.477, 4.987, 14.403], [-6.42, 7.65, 16.837], [-5.54, 5.32, 16.815], [-4.68, 9.563, 17.023], [-8.981, 8.127, 16.519], [-8.138, 5.734, 16.528], [-7.264, 9.988, 17.036], [-11.519, 8.585, 16.975], [-10.644, 6.248, 16.998], [-9.799, 10.447, 17.121], [-14.073, 9.098, 17.109], [-13.232, 6.719, 17.002], [-12.347, 4.373, 16.946], [-15.754, 7.23, 16.597], [-14.899, 4.847, 16.505], [-7.542, 8.532, 19.413], [-6.701, 6.204, 19.258], [-5.839, 10.431, 19.356], [-10.084, 9.004, 19.398], [-9.232, 6.672, 19.42], [-8.385, 4.334, 19.423], [-12.66, 9.492, 19.404], [-11.804, 7.142, 19.39], [-10.952, 4.803, 19.404], [-15.228, 9.96, 19.461], [-14.384, 7.6, 19.406], [-13.542, 5.263, 19.328], [-4.984, 8.066, 19.291], [-16.079, 5.737, 19.406], [-6.409, 7.653, 21.788], [-5.557, 5.307, 21.788], [-4.705, 9.529, 21.788], [-8.965, 8.122, 21.788], [-8.113, 5.776, 21.788], [-7.261, 9.998, 21.788], [-11.521, 8.591, 21.788], [-10.669, 6.245, 21.788], [-9.817, 10.467, 21.788], [-14.077, 9.06, 21.788], [-13.225, 6.714, 21.788], [-12.373, 4.369, 21.788], [-15.781, 7.184, 21.788], [-14.929, 4.838, 21.788], [-7.545, 8.591, 24.159], [-6.693, 6.245, 24.159], [-5.841, 10.467, 24.159], [-10.101, 9.06, 24.159], [-9.249, 6.714, 24.159], [-8.397, 4.369, 24.159], [-12.657, 9.529, 24.159], [-11.805, 7.184, 24.159], [-10.953, 4.838, 24.159], [-15.213, 9.998, 24.159], [-14.361, 7.652, 24.159], [-13.509, 5.307, 24.159], [-4.989, 8.122, 24.159], [-16.065, 5.776, 24.159]]}, "run_times": ["search of a film's placings with PET-MAD (128 atoms): 117 s on 16 vCPUs (AMD EPYC).", "r²SCAN+rVV10 relaxation of a slab, 5 runs (56 to 128 atoms): 38 to 390 s each on 16 vCPUs (AMD EPYC, Intel Xeon).", "r²SCAN+rVV10 levels of a slab (128 atoms): 79 s on 16 vCPUs (AMD EPYC)."]}